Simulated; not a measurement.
{"formula": "Cs2HgSn3S8", "space_group": "P2_12_12_1", "property": "relaxed structure and ground state", "method": {"name": "B3LYP", "program": "dft", "in_general": "The crystal is relaxed with density functional theory in a plane-wave PAW code, using B3LYP, a hybrid functional that was fitted to molecules, with a fifth of exact exchange, with spin. DFT starts from a learned potential's guess (PET-MAD or PET-OMat) where that lies near the starting structure, and from the starting structure too where the guess goes far. A few collinear magnetic orders are tried wherever a moment survives, and the relaxation keeps the starting symmetry unless such an order lowers it. All this is at 0 K, for perfectly ordered crystals, without zero-point energy, spin–orbit coupling, a Hubbard U or long-range dispersion forces. Here r²SCAN relaxes each crystal first and searches its magnetic orders. B3LYP then relaxes it again on a coarser k-mesh, and its energy is corrected to the usual mesh by the change that r²SCAN shows between the two. In HSE06, where we tested it, that leaves an error of about 2 meV per atom in an insulator, and up to 20 in a metal. Where both functionals give a crystal no moments and a gap of over 0.15 eV, and r²SCAN shows that the coarser mesh displaces its structure, that is corrected in the same way."}, "values": {"volume_Å3_per_atom": 37.45, "density_g_per_cm3": 3.42, "formation_energy_eV_per_atom": -0.695, "band_gap_eV": 3.08, "least_direct_gap_eV": 3.1, "magnetic_order": "none"}, "structure": {"cell": {"a": 7.996, "b": 14.109, "c": 18.588}, "sites": [["Cs", "4a", 0.2261, 0.2179, 0.1613], ["Cs", "4a", 0.2412, 0.1475, 0.5623], ["Hg", "4a", 0.0322, 1.0085, 0.3517], ["Sn", "4a", 0.0254, 0.4721, 0.6522], ["Sn", "4a", 0.2325, 0.4467, 0.9846], ["Sn", "4a", 0.224, 0.4598, 0.3198], ["S", "4a", -0.0142, 0.0771, 0.7408], ["S", "4a", 0.018, 0.5907, 0.5539], ["S", "4a", 0.0205, 0.9009, 0.2355], ["S", "4a", 0.0245, 0.8978, 0.465], ["S", "4a", 0.219, 0.8751, 0.8537], ["S", "4a", 0.2288, 0.6222, 0.1524], ["S", "4a", 0.2419, 0.6118, 0.9405], ["S", "4a", 0.2222, 0.6235, 0.365]], "relaxed_in": "B3LYP", "starting_structure": "a measured one from the Crystallography Open Database", "before_relaxation": {"space_group": "P2_12_12_1", "cell": {"a": 7.667, "b": 12.341, "c": 17.901}, "sites": [["Cs", "4a", 0.2379, 0.1837, 0.1593], ["Cs", "4a", 0.2458, 0.1368, 0.5541], ["Hg", "4a", 0.0301, 0.9951, 0.3503], ["Sn", "4a", 0.0148, 0.4811, 0.6516], ["Sn", "4a", 0.231, 0.4269, 0.9842], ["Sn", "4a", 0.2344, 0.4534, 0.3196], ["S", "4a", 0.0041, 0.0988, 0.7388], ["S", "4a", 0.0041, 0.6121, 0.5509], ["S", "4a", 0.0246, 0.8854, 0.2294], ["S", "4a", 0.0326, 0.871, 0.4628], ["S", "4a", 0.2288, 0.8666, 0.854], ["S", "4a", 0.231, 0.6222, 0.1593], ["S", "4a", 0.2383, 0.6161, 0.9473], ["S", "4a", 0.2402, 0.6425, 0.3586]]}}, "measured": ["The calculation began from the structure of COD 4001814 (Morris et al., Chemistry of Materials, 2013, doi:10.1021/cm401817r)."], "notes_on_the_results": {"notes": ["Relaxed Cs₂HgSn₃S₈: space group P2_12_12_1, 56 atoms in the primitive cell, 37.45 Å³ per atom, 3.42 g/cm³", "Neighbours: Cs1 has 7 S at 3.77 to 4.47 Å [1 more S at 4.63 Å]. Cs2 has 8 S at 3.66 to 4.32 Å [1 more S at 4.57 Å]. Hg has 4 S at 2.58 to 2.64 Å [HgS₄ tetrahedron, angles 103 to 114°]. Sn1, Sn2 and Sn3 have 4 S at 2.36 to 2.48 Å [SnS₄ tetrahedron, angles 94 to 118°]. S1 has 2 Sn at 2.43 and 2.48 Å (102° apart) and 2 Cs at 4.00 and 4.02 Å. S2 and S8 have 2 Sn at 2.43 to 2.48 Å (86 to 103° apart) and 1 Cs at 3.86 to 3.93 Å. S3 and S5 have 1 Sn at 2.36 to 2.39 Å, 1 Hg at 2.58 to 2.64 Å (Sn–S–Hg 101 to 105°) and 2 Cs at 3.77 to 3.90 Å. S4 has 1 Sn at 2.36 Å, 1 Hg at 2.62 Å (Sn–S–Hg 99°) and 3 Cs (1 at 4.00, 1 at 4.32 and 1 at 4.47 Å). S6 has 1 Sn at 2.37 Å, 1 Hg at 2.63 Å (Sn–S–Hg 108°) and 1 Cs at 3.66 Å. S7 has 2 Sn at 2.47 and 2.48 Å (85° apart) and 3 Cs (1 at 3.90, 1 at 4.08 and 1 at 4.16 Å). The shortest Sn–Sn distance is 3.35 Å and Hg–Sn 3.81 Å.", "Formation energy: −0.695 eV per atom, from bcc Cs (space group Im-3m), solid Hg (space group R-3m), grey Sn (space group Fd-3m) and orthorhombic S₈ (space group Fddd).", "Magnetism: no moments.", "r²SCAN had relaxed the crystal to 32.10 Å³ per atom.", "Band gap (B3LYP): 3.08 eV, indirect, from the zone-boundary point k = (0.5, 0.5, 0) to Γ. The least direct gap is 3.10 eV, at Γ. On this structure r²SCAN's gap is 2.21 eV, and its least direct gap is 2.23 eV. Here k is in the reciprocal axes of the conventional cell."]}, "run_times": {"this_calculation": ["The learned potential PET-MAD, first guess at the structure, which DFT may not use (56 atoms): 11 s on 4 vCPUs (Intel Xeon).", "r²SCAN single point, 3 runs (56 atoms): from 32 s (6 k-points, spin-polarised) to 47 s (24 k-points) on 16 vCPUs (AMD EPYC), summing to 1.9 min.", "r²SCAN single point (56 atoms, 4 k-points): 61 s on 4 vCPUs (Intel Xeon).", "r²SCAN relaxation (56 atoms, 6 k-points, 7 steps): 66 s on 16 vCPUs (Intel Xeon).", "B3LYP relaxation, 2 runs (56 atoms, 4 k-points): 1.8 min (2 steps) and 6.3 min (9 steps) on 32 vCPUs (AMD EPYC).", "r²SCAN single point with band energies, 2 runs (56 atoms, 6 k-points): 74 s (bands at 19 k-points) and 84 s (bands at 31 k-points) on 16 vCPUs (AMD EPYC).", "B3LYP single point with band energies (56 atoms, 4 k-points, bands at 2 k-points): 2.7 min on 32 vCPUs (AMD EPYC).", "Together these used 7.3 vCPU-hours."]}}